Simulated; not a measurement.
{"formula": "Tl2CaO4", "space_group": "Cmcm", "property": "a calculation that gave no result", "of": {"calculation": "band gap's change with temperature"}, "method": {"name": "the non-adiabatic theory of Allen, Heine and Cardona, with r²SCAN's electrons and harmonic phonons from displaced atoms in a supercell", "program": "VASP 6.6.1, and our DFT code for the ground state and the response to a field"}, "caution": "Some of these results are doubtful; see the notes after them.", "structure": {"cell": {"a": 3.335, "b": 11.074, "c": 10.51}, "sites": [["Tl", "8f", 0, 0.3655, 0.072], ["Ca", "4c", 0, 0.1089, 0.25], ["O", "4a", 0, 0, 0], ["O", "4c", 0, 0.4619, 0.25], ["O", "8f", 0, 0.2804, 0.617]], "relaxed_in": "r²SCAN", "starting_structure": "a measured one from the Crystallography Open Database"}, "ground_state": {"method": "r²SCAN", "program": "our DFT code", "energy_above_hull_meV_per_atom": 0, "magnetic_order": "none"}, "notes_on_the_results": {"notes": ["In r²SCAN it has an imaginary phonon, of 5i meV, at Γ, so there are no harmonic vibrations to average over. So soft a mode depends on the functional and the meshes, and needn't mean that the crystal distorts.", "The gap is narrower than any on which the supercell's one wave vector has been tested, so that may screen the vibrations wrongly.", "The remaining notes are on the crystal's structure and ground state.", "In r²SCAN, a gap as narrow as this crystal's is often half the real one, or less."]}, "run_times": {"this_calculation": ["Our DFT code, r²SCAN single point (14 atoms, 192 k-points): 13 s on 4 vCPUs (AMD EPYC).", "Our DFT code, r²SCAN DFPT permittivity and Born charges with their ground state (14 atoms, 192 k-points, further k-points of its own for the field's response): 92 s on 16 vCPUs (AMD EPYC).", "The learned potential PET-OMAD, relaxation, and quasi-harmonic phonons in supercells (14-atom unit cell): 3.1 min on 4 vCPUs (AMD EPYC).", "The learned potential PET-MAD, relaxation, and quasi-harmonic phonons in supercells (14-atom unit cell): 3.4 min on 4 vCPUs (AMD EPYC)."]}}